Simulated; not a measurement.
{"formula": "Tl4BrCl3", "space_group": "Pmmm", "property": "spin–orbit splittings at the band edges", "method": {"name": "r²SCAN with spin–orbit coupling", "program": "dft", "known_error": "In our tests on 11 semiconductors with no atom heavier than tellurium, r²SCAN's split-off energies were typically 5% under the measured ones (in Carrier and Wei, arXiv:cond-mat/0403409), while its gaps are usually too narrow, and its spin splittings have had only one test against measurement (Sakano et al., arXiv:1205.3005)."}, "notes": ["The bands, and so the gap, were made self-consistent with spin–orbit coupling, with no atom moved.", "The crystal has an inversion, which with time reversal keeps every level twofold, so no band's spins are split.", "Coordinates of k are in the reciprocal axes of the conventional cell.", "The remaining notes are on the crystal's structure and ground state.", "Without spin–orbit coupling, the gap in r²SCAN+rVV10 of a halide of Tl or Pb is typically about 10% too narrow.", "With spin–orbit coupling a gap in r²SCAN+rVV10 is usually too narrow, so it needn't be nearer the real one than the gap without."], "structure": {"cell": {"a": 3.839, "b": 5.429, "c": 10.822}, "sites": [["Tl", "1a", 0, 0, 0], ["Tl", "1c", 0, 0, 0.5], ["Tl", "2r", 0, 0.5, 0.2575], ["Br", "1f", 0.5, 0.5, 0], ["Cl", "1h", 0.5, 0.5, 0.5], ["Cl", "2s", 0.5, 0, 0.2532]], "relaxed_in": "r²SCAN+rVV10", "starting_structure": "a calculated one from the Materials Project"}, "values": {"r²SCAN_gap_without_the_coupling_eV": 2.18, "r²SCAN_gap_with_the_coupling_eV": 1.56, "valence_top_at": "zone-boundary point k = (0, 0.5, 0)", "conduction_bottom_at": "zone-boundary point k = (0.5, 0, 0)", "valence_spin_splitting_meV": 0, "valence_spin_splitting_coefficient_α_eV_Å": 0, "conduction_spin_splitting_meV": 0, "conduction_spin_splitting_coefficient_α_eV_Å": 0}, "ground_state": {"method": "r²SCAN+rVV10", "program": "dft", "energy_above_hull_meV_per_atom": 4, "magnetic_order": "none"}, "notes_on_the_results": {"notes": ["Without the coupling, neither edge is a threefold level that lies clear of the other bands, so no split-off energy is given.", "The remaining notes are on the crystal's structure and ground state.", "An estimate puts this formula's other structure higher. It rests on a stored DFT result in the DFT code's r²SCAN, shifted by a fit to the scale of the DFT code's r²SCAN+rVV10. Only the shift depends on a structure that a learned potential relaxed."]}, "run_times": {"this_property": ["r²SCAN single point, 2 runs (8 atoms): 5 s (48 k-points) and 12 s (180 k-points) on 4 vCPUs.", "r²SCAN single point with band energies, 2 runs (8 atoms, 48 k-points): 9 s (bands at 84 k-points) and 9 s (bands at 15 k-points) on 4 vCPUs.", "r²SCAN+SOC single point with band energies (8 atoms, 48 k-points, with a search for the band edges over many further k-points): 9 s on 16 vCPUs (AMD EPYC).", "Together these used 4.7 vCPU-minutes."]}}